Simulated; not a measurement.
{"formula": "YMgAgGa", "space_group": "F-43m", "property": "relaxed structure and formation energy", "method": {"name": "r²SCAN", "program": "dft", "known_error": "On alloys and other crystals with few anions or none in our tests, it missed measured formation enthalpies by 0.05 eV per atom and volumes by 1.5% on average. Its competing phases and elements may have used any of our builds. Put on one zero, their energies agreed within 0.13 meV per atom in nine of ten, but about one magnetic run in fifty ended in another state."}, "notes": ["A learned potential took the relaxation's first steps, and DFT finished it. No distortion of lower symmetry was looked for, except any that an order of spins or orbitals brings, so the crystal may be unstable against one.", "The hull is built from a list of measured and predicted phases of these elements, in the same method. Most of those were relaxed by a learned potential and then loosely by DFT, which in a few left the potential's cell as it was.", "In our tests the cohesive energies of 22 transition metals missed by 0.4 eV per atom on average, and a compound carries its elements' errors in proportion.", "The states at the Fermi level are averaged over about 0.1 eV.", "The formation energy is relative to hcp Y (ferromagnetic in r²SCAN, unlike the real metal; the moments lower that metal by about 40 meV per Y atom), hcp Mg, fcc Ag and α-Ga.", "Our list of phases has no other structure of this formula, so none was compared."], "structure": {"cell": {"a": 6.904}, "sites": [["Y", "4a", 0, 0, 0], ["Mg", "4b", 0.5, 0.5, 0.5], ["Ag", "4c", 0.25, 0.25, 0.25], ["Ga", "4d", 0.75, 0.75, 0.75]], "relaxed_in": "r²SCAN", "before_relaxation": {"source": "a calculated one from the Alexandria database", "space_group": "F-43m", "cell": {"a": 6.944}, "sites": [["Y", "4a", 0, 0, 0], ["Mg", "4b", 0.5, 0.5, 0.5], ["Ag", "4c", 0.25, 0.25, 0.25], ["Ga", "4d", 0.75, 0.75, 0.75]]}}, "values": {"formation_energy_eV_per_atom": -0.438, "energy_above_hull_meV_per_atom": 50, "cohesive_energy_eV_per_atom": 3.32, "band_gap_eV": 0.0, "states_at_fermi_level_per_eV_per_atom": 0.32, "unenhanced_sommerfeld_coefficient_mJ_per_K2_per_mol_of_atoms": 0.74, "density_g_per_cm3": 5.87, "volume_Å3_per_atom": 20.57, "magnetic_order": "none", "dimensions_of_bonding": 3, "is_polar": false, "nearest_neighbours_Å": {"Mg–Ag": 2.99, "Y–Ag": 2.99, "Y–Ga": 2.99}, "neighbours": {"Y": "4 Ag at 2.99 Å, 4 Ga at 2.99 Å and 6 Mg at 3.45 Å", "Mg": "4 Ag at 2.99 Å, 4 Ga at 2.99 Å and 6 Y at 3.45 Å", "Ag": "4 Mg at 2.99 Å, 4 Y at 2.99 Å and 6 Ga at 3.45 Å", "Ga": "4 Y at 2.99 Å, 4 Mg at 2.99 Å and 6 Ag at 3.45 Å"}, "lowest_mixture_of_other_formulas": [{"formula": "MgAg", "space_group": "Pm-3m", "share_of_atoms": 0.5, "formation_energy_eV_per_atom": -0.211, "structure_is_from": "the Materials Project"}, {"formula": "YGa", "space_group": "Cmcm", "share_of_atoms": 0.5, "formation_energy_eV_per_atom": -0.764, "structure_is_from": "the Materials Project"}], "energy_above_that_mixture_meV_per_atom": 50}, "notes_on_the_results": {"notes": ["No lower state came from starting with parallel or opposed spins."]}, "run_times": {"relaxation_and_ground_state": ["The learned potential PET-MAD, first guess at the structure, which DFT may not use (4 atoms): 9 s on 4 vCPUs (AMD EPYC).", "r²SCAN single point, 9 runs: from 4 s (4 atoms, 7×7×7 k-mesh, light settings) to 16 s (8 atoms, 216 k-points, spin-polarised, light settings) on 4 vCPUs (AMD EPYC), summing to 64 s.", "r²SCAN relaxation, 2 runs (4 atoms, 4 steps): 8 s (8×8×8 k-mesh) and 14 s (14×14×14 k-mesh) on 4 vCPUs (AMD EPYC).", "r²SCAN single point with band energies (4 atoms, 8×8×8 k-mesh, bands at 108 k-points): 8 s on 4 vCPUs (AMD EPYC).", "Together these used 6.9 vCPU-minutes."]}}